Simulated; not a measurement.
{"formula": "BaIr", "space_group": "P6_3/mmc", "property": "plasma frequency and Fermi velocity", "method": {"name": "r²SCAN+rVV10", "program": "The DFT code and BoltzTraP2 26.3.1", "known_error": "In our tests on 28 metals, its plasma frequencies missed the measured ones by 13% in the median and were mostly too high, most of all in the magnets Fe and FeSn, at 1.7 and 2.6 times the measured."}, "notes": ["BoltzTraP2 interpolated the bands from 192 irreducible k-points. The sums over the Fermi surface are at 300 K, without spin–orbit coupling. The plasma frequency is Drude's, unscreened. All electrons are taken to have one mean free path λ, which isn't calculated. Correlations that make electrons heavier are left out.", "These are the figures of the magnetic order that is given, and can change much with that order.", "The remaining notes are on the crystal's structure and ground state.", "The magnetic orders were compared without spin–orbit coupling, which is strong on Ir, and can change which is lowest.", "r²SCAN+rVV10 can give a metal moments that are too large, or that the real one lacks, and can choose the wrong order."], "structure": {"cell": {"a": 4.372, "c": 17.178}, "sites": [["Ba", "4f", "1/3", "2/3", 0.6264], ["Ir", "2b", 0, 0, 0.25], ["Ir", "2c", "1/3", "2/3", 0.25]], "relaxed_in": "r²SCAN+rVV10", "starting_structure": "a calculated one from the Alexandria database"}, "values": {"plasma_frequency_eV": 2.83, "rms_fermi_velocity_1e5_m_per_s": 4.11, "resistivity_times_mean_free_path_1e-16_ohm_m2": 28.4, "lowest_plasma_frequency_eV": 1.49, "highest_plasma_frequency_eV": 3.3, "resistivity_times_mean_free_path_along_best_axis_1e-16_ohm_m2": 20.3, "resistivity_times_mean_free_path_along_worst_axis_1e-16_ohm_m2": 143, "spin_polarisation_of_current_percent": 17}, "ground_state": {"method": "r²SCAN+rVV10", "program": "dft", "energy_above_hull_meV_per_atom": 38, "magnetic_order": "ferromagnetic"}, "notes_on_the_results": {"notes": ["The plasma frequency is 3.30 eV in the ab plane and 1.49 along c, with a root mean square of 2.83.", "The resistivity times λ is 20.3 × 10⁻¹⁶ Ω m² in the ab plane and 143 along c, with a harmonic mean of 28.4.", "The mean plasma frequency is 2.16 eV for the majority spin and 1.82 eV for the minority spin, which add in squares. In these sums the two spins have 0.23 and 0.41 states per eV and atom, with root-mean-square velocities of 5.27 and 3.30 × 10⁵ m/s. With one relaxation time, the current's spin polarisation is 17%, in favour of the majority spin.", "The remaining notes are on the crystal's structure and ground state.", "Another structure of this formula, one built by analogy with a form of BaPt, in space group P6_3/mmc too but with its atoms arranged differently, lies 17 meV per atom below the crystal."]}, "run_times": {"this_property": ["r²SCAN+rVV10 single point with band energies, 5 runs (8 atoms, 484 k-points, spin-polarised): from 9 s (bands at 32 k-points) to 40 s (bands at 320 k-points) on 16 vCPUs, summing to 2.2 min.", "BoltzTraP2, band interpolation and Boltzmann transport, 3 runs (8 atoms, 15 bands): from 4 s (32 irreducible k-points) to 6 s (192 irreducible k-points) on 4 vCPUs (Intel Xeon), summing to 15 s.", "Together these used 37 vCPU-minutes."]}}